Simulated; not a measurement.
{"series": "Interstitial O, in a stack of amorphous SiO₂ between Pt(111) electrodes, by its depth", "what_changes": "its depth", "about": "These values are gathered from the members' own records, and the series may have further members that aren't given here. A pair of members is compared in the methods that have both. The methods disagree on it if two put it in opposite orders, each by more than any stated margin, and it's otherwise too close to tell if one is within that margin. Signs are counted likewise. A percentage is null where the mean size is within the margin. Agreement between methods doesn't show that they're right.", "quantities": [{"quantity": "the formation energy at the electrode's Fermi level, with atoms from their elements, in eV"}, {"quantity": "the shift of the electron barrier at the nearer interface, in eV", "methods_and_checks": ["Plane-wave PAW DFT, with waves that fade out about a cutoff of 510 eV and end at 561, a shifted 2×2×1 k-mesh and 0.2 eV of Gaussian smearing, extrapolated to none. The meta-GGA r²SCAN relaxed all the atoms, and so did the screened hybrid HSE06 for a defect that was put over 3.5 Å into the oxide. The other values, with the meta-GGA LAK's and the GGA PBEsol's, are single points on r²SCAN's structures. Each functional's last run had a search for lower electronic states, and a free spin unless a note says otherwise. A hybrid gives the oxide the widest gap of these, and is the least suited to the metal. Against 10 measured barriers for electrons, in stacks with stoichiometric interfaces, HSE06 was 1.34 eV off on average (42% of their size), mostly too low. That failed our check, as it did no better between like cases than predicting no change. Against 8 measured barriers for electrons, in stacks with oxidised interfaces, HSE06 was 0.80 eV off on average (25% of their size), mostly too low. That failed our check, as it did no better between like cases than predicting no change. A defect's shift of the barrier had the measured sign in 9 of 9 cases in HSE06, as a median over sites, though 7 of those medians were under 0.1 eV. No formation energy or size of a shift was checked. The members also differ in their sites' own bonding. The cell is neutral, so any charge on the defect comes from the electrodes, whose Fermi level sets it. Every value is for this cell's 9.9 × 10¹³ defects per cm², with no correction to a lone defect. Inside the oxide that density favours smaller charges, lowers a positive defect's levels and raises a negative one's. No value has vibrations or temperature. "], "members": [{"member": "3.9 Å inside the electrode from interface 1", "note": "In r²SCAN the bonding also changed over 5 Å from the defect (Pt2–O132, Pt13–O132 and Pt5–O186), which is particular to this model, and the bands' shifts include that dipole. Atoms there moved by up to 1.0 Å, so in another cell the energy could differ by half an eV or more. With a free spin HSE06 makes a false magnet of this electrode (0.54 μB on its average atom), so its values here have no spin. With a free spin LAK makes a false magnet of this electrode (0.50 μB on its average atom), so its values here have no spin.", "r²SCAN": -0.01, "PBEsol": -0.01}, {"member": "2.0 Å from the electrode's outer plane at interface 1", "note": "With a free spin HSE06 makes a false magnet of this electrode (0.54 μB on its average atom), so its values here have no spin. With a free spin LAK makes a false magnet of this electrode (0.50 μB on its average atom), so its values here have no spin.", "r²SCAN": 0.32, "PBEsol": 0.3}, {"member": "1.0 Å from the electrode's outer plane at interface 2", "note": "The defect's forces on r²SCAN's structure reach 0.7 eV/Å in HSE06, so a relaxation of its own would lower that energy. With a free spin HSE06 makes a false magnet of this electrode (0.54 μB on its average atom), so its values here have no spin. With a free spin LAK makes a false magnet of this electrode (0.50 μB on its average atom), so its values here have no spin.", "r²SCAN": 0.11, "PBEsol": 0.08}], "agreement": {"margin": 0.02, "all methods": {"on_each_member's_sign": {"agree": 2, "disagree": 0, "too_close_to_tell": 1}, "on_each_pair's_order": {"agree": 3, "disagree": 0}}}}]}